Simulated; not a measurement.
{"series": "The residual resistivity of metals with Mg on sites of the host, about 25 for each 100 of all the crystal's sites", "what_changes": "the host", "about": "These values are gathered from the members' own records, and the series may have further members that aren't given here. A pair of members is compared in the methods that have both. The methods disagree on it if two put it in opposite orders, each by more than any stated margin, and it's otherwise too close to tell if one is within that margin. Signs are counted likewise. A percentage is null where the mean size is within the margin. Agreement between methods doesn't show that they're right.", "quantities": [{"quantity": "the residual resistivity, in µΩ·cm", "methods_and_checks": ["The Kubo–Greenwood formula on plane-wave DFT in VASP, with our own extrapolation from an added scattering rate η to none, in three random supercells of about 200 sites, with their atoms at rest after relaxations by a learned potential and then PBEsol. The cells' scatter leaves a value unsure by several per cent or more, in all the methods alike, so close members' order is unsure. We didn't calculate whether a crystal would hold so much disorder. We compared about 680 of our results with about 3 defects for each 100 sites, in PBEsol, with the dilute limit by another method and program, which they needn't match exactly. In hosts with ample carriers, about 530 defects with no spin gave a median of 0.99 times that limit, with four fifths between 0.78 and 1.22 times, and all between 0.3 and 2.5. Another 70 weak scatterers, whose limit is under 5 µΩ·cm, gave 0.8 to 2.3 times, and 34 that were run with spin 0.2 to 1.9. In semimetals and other hosts with few carriers, 46 gave 0.1 to 3.3 times. That leaves out the cases that we call unresolved and ten whose guests lay in another place, and no larger amount was compared. The functionals share these errors, so their spread is no bound on them. This method narrowly passed its lab check on crystals. r²SCAN (or PBEsol, for three with moments) was off by a factor of 1.32 on average, where our limit for passing is 1.35, against the measured residual resistivities of 21 crystals with 2 to 26% of vacancies or solutes. It gave 0.6 to 1.3 times the measured value, but 3.5 times for one nitride whose perfect crystal is unstable. It put in the right order all ten pairs that differ only in amount, and whose measured values differ by over 20%. None had interstitials or exchanged atoms, and none was of NiAl, TiN, Ru, Mo, Rh or Ir."], "members": [{"member": "Cu (fcc), with 25.0 for each 100 of all its sites", "note": "In the relaxation up to 17% of a cell's atoms on sites moved by over 0.6 Å, so the lattice has partly rebuilt itself, and the name says only how it began. A cell changed its shape by 12%, which a film's surroundings might not allow.", "r²SCAN": 11.5, "PBEsol": 10.9, "LDA": 10.6}, {"member": "Al (fcc), with 25.0 for each 100 of all its sites", "r²SCAN": 9.3, "PBEsol": 8.8, "LDA": 8.8}], "agreement": {"margin": 2.0, "all methods": {"on_each_member's_sign": {"agree": 2, "disagree": 0}, "on_each_pair's_order": {"agree": 0, "disagree": 0, "too_close_to_tell": 1}}, "PBEsol against r²SCAN": {"on_each_member's_sign": {"agree": 2, "disagree": 0}, "on_each_pair's_order": {"agree": 1, "disagree": 0}, "mean_difference": -0.55, "mean_absolute_difference_as_percent_of_the_mean_size": 5.3, "mean_absolute_difference_in_changes_between_members_as_percent_of_their_mean_size": 4.5}, "LDA against r²SCAN": {"on_each_member's_sign": {"agree": 2, "disagree": 0}, "on_each_pair's_order": {"agree": 0, "disagree": 0, "too_close_to_tell": 1}, "mean_difference": -0.7, "mean_absolute_difference_as_percent_of_the_mean_size": 6.7, "mean_absolute_difference_in_changes_between_members_as_percent_of_their_mean_size": 18.2}}}]}